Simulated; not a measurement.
{"formula": "AgI", "space_group": "F-43m", "property": "the electronic permittivity and Born charges in a chosen functional, on the same structure", "method": {"name": "the electrons' response, starting from the crystal as relaxed in r²SCAN+rVV10", "program": "our DFT code", "settings": {"functional": "pbesol"}, "run_in": "PBEsol", "as_run": ["Our DFT code calculated the response to a field by perturbation theory in PBEsol, on the structure from r²SCAN+rVV10."], "by_quantity": ["birefringence: PBEsol, on the structure from r²SCAN+rVV10, of the electrons alone, at long wavelengths; in size", "electronic permittivity: PBEsol, on the structure from r²SCAN+rVV10", "refractive index: PBEsol, on the structure from r²SCAN+rVV10, of the electrons alone, at long wavelengths"], "in_general": "Perturbation theory in the chosen functional, with no U, gives the electrons' response to a uniform field, with local fields and exchange and correlation. The structure and magnetic order stay the ground state's, so a difference between functionals is the electrons' alone. Against about 20 crystals' measurements, the mean permittivity in PBEsol was typically 10% high, in r²SCAN 4% high and in HSE06 2% off, more at narrow gaps. Our DFT code, or in a repeat VASP, gives the permittivity and the Born charges, and our own scripts impose the crystal's symmetry and the charges' sum rule, and take square roots for the indices."}, "notes": ["Our DFT code calculated the response to a field by perturbation theory in PBEsol, on the structure from r²SCAN+rVV10."], "structure": {"cell": {"a": 6.518}, "sites": [["Ag", "4a", 0, 0, 0], ["I", "4c", 0.25, 0.25, 0.25]], "relaxed_in": "r²SCAN+rVV10", "starting_structure": "a measured one from the Crystallography Open Database"}, "values": {"electronic_permittivity_in_PBEsol": 5.47, "refractive_index_in_PBEsol": 2.338, "birefringence_in_PBEsol": 0}, "notes_on_the_results": {"notes": ["Electronic permittivity ε∞, with the ions held: 5.47. Well below the gap and above the vibrations, the mean gives a refractive index of 2.338.", "Born charges in e, as means over directions: Ag +1.24, I −1.24."]}, "run_times": {"this_calculation": ["Our DFT code, PBEsol single point (2 atoms, 6×6×6 k-mesh): 1 s on 4 vCPUs (AMD EPYC).", "Our DFT code, PBEsol DFPT permittivity and Born charges with their ground state (2 atoms, 6×6×6 k-mesh, 6×6×6 k-mesh for the field's response in a reduced basis): 17 s on 4 vCPUs (Intel Xeon).", "Together these used 72 vCPU-seconds."]}}